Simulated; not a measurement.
{"formula": "CoVAsO6", "space_group": "P-31c", "property": "magnetic ordering temperature, exchange couplings and magnons", "method": {"name": "r²SCAN+U (U = 2.3 eV on Co and 1 eV on V) fit to collinear orders' energies, with a classical Monte Carlo", "program": "The DFT code and UppASD 6.0.2", "known_error": "On oxides and fluorides with a U it was mostly too low, and came within a quarter of the measured ordering temperature for 7 of 9 in our first test but only 1 of 11 in a second, where it gave 0.1 to 2 times the measured one, and it was far too high for a ferromagnetic iodide."}, "notes": ["These values belong to the calculated collinear order, which may well not be the real one, and another order would have others.", "The couplings are from the energies of collinear orders, with the relaxed crystal held. 11 runs were made, in cells of up to 36 atoms. The k-meshes have 24 to 75 points.", "The Curie–Weiss temperature is much rougher than an ordering temperature, and can have the wrong sign where couplings compete.", "A coupling's neighbours are the number of such pairs that an atom of its first site has, on average.", "With the same couplings, quantum spins S would have mean-field and Curie–Weiss temperatures (S + 1)/S times as large as these classical ones.", "With a U the couplings and magnons may still be too strong. Classical spins order too low, which can hide that in the temperature.", "The remaining notes are on the crystal's structure and ground state.", "In our tests on oxides, the gap in r²SCAN with a U missed measured ones by 0.5 eV on average, and was about as often too wide as too narrow.", "r²SCAN+U can choose the wrong magnetic order, or give one to a crystal that really has none."], "caution": "Some of these results are doubtful; see the notes after them.", "structure": {"cell": {"a": 4.847, "c": 8.873}, "sites": [["Co", "2b", 0, 0, 0], ["V", "2c", "1/3", "2/3", 0.25], ["As", "2d", "2/3", "1/3", 0.25], ["O", "12i", 0.0071, 0.3657, 0.6365]], "relaxed_in": "r²SCAN+U (U = 2.3 eV on Co and 1 eV on V)", "starting_structure": "a calculated one from the Alexandria database"}, "values": {"neel_temperature_K": null, "mean_field_temperature_K": null, "curie_weiss_temperature_K": -25, "model_keeps_the_order": null, "magnon_bandwidth_meV": null, "mean_spins_with_what_they_induce_μB": {"Co": 3.0}, "chief_couplings": [{"pair": "Co–Co", "distance_Å": 4.44, "neighbours": 2, "spins": "opposed", "J_meV": -0.24}, {"pair": "Co–Co", "distance_Å": 4.85, "neighbours": 6, "spins": "parallel", "J_meV": -0.09}, {"pair": "Co–Co", "distance_Å": 6.57, "neighbours": 6, "spins": "opposed", "J_meV": -0.91}]}, "ground_state": {"method": "r²SCAN+U", "program": "dft", "energy_above_hull_meV_per_atom": 72, "magnetic_order": "antiferromagnetic"}, "notes_on_the_results": {"notes": ["They are fitted to E = −Σ J e·e over pairs of unit vectors, so a positive J favours parallel spins. There are 4 couplings, out to 8.9 Å, which take in those of longer bonds. Of the couplings, 1 is too small to tell from none, and taken as none. The fit has no separate term for 2 bonds within that reach, the shortest at 6.57 Å, so their couplings are either missing or taken in by others. The fit misses the energies by 0.02 meV per spin, where those energies span 5.9 meV per spin.", "All of one atom's couplings add up to: Co +5.40 meV. In such a sum each counts as positive where it favours this order. In the model, parallel spins lie 5.9 meV per spin above this order, with the structure held.", "Cooled in UppASD, the model ends in a spiral or canted state, 0.04 meV per spin below this order. That gain is 1.4% of the cooled state's energy. In that state the Co–Co pairs at 4.44 Å that are opposed in this order have a mean cosine of +0.42, and the Co–Co pairs at 4.85 Å that are parallel in this order have a mean cosine of −0.50. The gain is under twice what the fit misses its own energies by, so it doesn't show which state is really lower.", "In a classical Monte Carlo (UppASD) the cooled state orders at 15 K, against 21 K in mean field. Since that state isn't the collinear order that was calculated, neither of its temperatures is given as a value."]}, "run_times": {"this_property": ["r²SCAN+U single point, 2 runs (18 atoms, 75 k-points, spin-polarised): 16 s each on 4 vCPUs (AMD EPYC).", "r²SCAN+U single point, 9 runs (36 atoms, spin-polarised): from 12 s (48 k-points) to 22 s (24 k-points) on 16 vCPUs (AMD EPYC), summing to 2.3 min.", "UppASD, classical Heisenberg Monte Carlo temperature scan with the model's ground state (2 spins and 14 couplings per cell, supercells of some thousands of spins): 44 s on 16 vCPUs (AMD EPYC).", "Together these used 51 vCPU-minutes."]}}